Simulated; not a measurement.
{"reaction": "[ZnMe(SMe)]2 → 2 ZnMe(SMe)", "what": "Splitting the dimer of (methanethiolato)(methyl)zinc, in the gas", "ligands": {"Me": "methyl", "SMe": "methanethiolato"}, "about": "Each species is calculated as one uncharged molecule in vacuum, in its lowest form found, whatever its form in a real solid, liquid or vapour. Molecules are chosen to fill series, and some have never been made.", "series": ["Splitting the dimer of Zn(SMe)Z, in the gas", "Splitting the dimer of ZnMeZ, in the gas"], "method": {"program": "The DFT code, in Gaussian basis sets, with all electrons and scalar relativity (X2C).", "structures": "Shapes, conformers and spins were searched with the learned potential OrbMol-v2. The lowest few of each spin were then relaxed in PBE0-D3(BJ), which also gave the harmonic vibrations. That used x2c-TZVPPall on C and H, and the energies' basis on other atoms.", "energies": "Single points on those structures, each with a search for lower electronic states, in x2c-TZVPPall (quadruple zeta from K on) with added diffuse functions, and with no counterpoise correction. Open shells are unrestricted, and so is a singlet where that lowers it. Each species has the spin that is lowest in ωB97M-V, which is the main method. ωB97M(2) is a double hybrid.", "CCSD(T)": "On restricted Hartree–Fock orbitals, in x2c-TZVPPall, plus MP2's change on going to x2c-QZVPPall with added diffuse functions. Hf to Hg instead have cc-pwCVTZ-PP and cc-pwCVQZ-PP, with core potentials. The valence is correlated, with any shells just under it, and the rest is frozen. It isn't extrapolated to a complete basis.", "thermal_terms": "An ideal gas at 1 bar, of rigid rotors with PBE0-D3(BJ)'s unscaled harmonic vibrations. The entropy of modes under about 100 cm⁻¹ is damped by Grimme's formula. Only one conformer counts, so entropies and free energies of floppy molecules are rough. All the methods share these terms, and the spin–orbit shift.", "charges_and_bond_orders": "Intrinsic charges and spin populations come from the DFT code's own form of intrinsic atomic orbitals, and bond orders are Wiberg–Mayer indices in similar orbitals.", "spin_orbit_coupling": "Only degenerate radicals' first-order lowering is counted, from their PBE0 orbitals, or for a free atom from the DFT code's built-in PBE atom."}, "check_against_measurements": "This reaction counts as unchecked, as the check had too few cases like it. On 20 measured enthalpies of splitting dimers (halides of Li, Na, K, Al, Ga, In, Sn and Fe, and Al2Me6), ωB97M-V is off by a mean of 5 kJ/mol (3.1%), and passes the marks that were set beforehand.", "check_of_the_search": "Of 139 random reactions that were searched again, with 2.5 times the effort and other random starts, 0 of 263 species and 2 of 32 saddles came out over 4 kJ/mol lower. The largest fall in a barrier was 41 kJ/mol (13%). The reaction enthalpies moved by a mean of 0.1 kJ/mol (0.04%). That leaves out 1 whose repeat hadn't ended.", "products_less_reactants": {"enthalpy_at_298_K_kJ_per_mol": {"ωB97M-V": 99.9, "PBE0-D3(BJ)": 107.4, "r²SCAN-D4": 106.4, "ωB97M(2)": 103.7, "CCSD(T)": 105.5}, "agreement": "The 5 values agree on its sign. They span 7 kJ/mol, or 7% of ωB97M-V's.", "its_parts_kJ_per_mol": {"ωB97M-V electronic energy": 104.6, "spin–orbit shift": 0.0, "PBE0-D3(BJ) zero-point energy": -2.3, "heating to 298 K": -2.3}, "PBE0-D3(BJ)_entropy_at_298_K_J_per_mol_K": 176, "ωB97M-V_Gibbs_energy_at_1_bar_kJ_per_mol": {"298 K": 47, "500 K": 8, "700 K": -30}, "D3(BJ)_dispersion's_part_of_PBE0's_value_kJ_per_mol": 20.4}, "ceilings_on_the_rate": {"method": "A rough ceiling, as no path was searched: the equilibrium constant, times the rate at which the two products would rejoin if every collision of hard spheres 5 Å across did so, and at most kT/h. A barrier to rejoining, a change of spin or the need to line up makes the real rate lower, perhaps by powers of ten. It's the forward rate alone, in the high-pressure limit, so a small molecule at a reactor's pressure can be far slower, and a surface far faster. The rates aren't checked against measurements, and an error of 10 kJ/mol changes one 8-fold at 300 °C. The methods share their entropies, whose error can be tenfold too, and isn't in the spread.", "200 °C": {"log10_of_the_rate_per_s": {"ωB97M-V": 7.9, "PBE0-D3(BJ)": 7.1, "r²SCAN-D4": 7.2, "ωB97M(2)": 7.5, "CCSD(T)": 7.3}, "spread_across_methods_in_powers_of_ten": 0.8, "in_ωB97M-V": {"set_by": "the products' parting", "ΔH_kJ_per_mol": 97, "log10_of_the_prefactor_of_exp(−ΔH/RT)_per_s": 18.6}}, "300 °C": {"log10_of_the_rate_per_s": {"ωB97M-V": 9.9, "PBE0-D3(BJ)": 9.2, "r²SCAN-D4": 9.3, "ωB97M(2)": 9.5, "CCSD(T)": 9.4}, "spread_across_methods_in_powers_of_ten": 0.7, "in_ωB97M-V": {"set_by": "the products' parting", "ΔH_kJ_per_mol": 95, "log10_of_the_prefactor_of_exp(−ΔH/RT)_per_s": 18.5}}, "400 °C": {"log10_of_the_rate_per_s": {"ωB97M-V": 11.2, "PBE0-D3(BJ)": 10.7, "r²SCAN-D4": 10.7, "ωB97M(2)": 11.0, "CCSD(T)": 10.8}, "spread_across_methods_in_powers_of_ten": 0.6, "in_ωB97M-V": {"set_by": "the products' parting", "ΔH_kJ_per_mol": 94, "log10_of_the_prefactor_of_exp(−ΔH/RT)_per_s": 18.5}}}, "species": [{"species": "[ZnMe(SMe)]2", "name": "(methanethiolato)(methyl)zinc dimer", "formula": "C4H12S2Zn2", "spin": "singlet", "starts_relaxed": {"by the learned potential": 64, "by DFT, until clearly higher": 2}, "in_PBE0-D3(BJ)": {"bonds_to_the_centre": [{"ligand": "Me", "count": 2, "distances_Å": {"Zn–C": 1.944}, "bond_order": 0.6, "relaxed_force_constant_N_per_m": 217, "ligand's_intrinsic_charge_e": -0.57}, {"ligand": "SMe", "count": 2, "binds": "bridging", "distances_Å": {"Zn–S": [2.349, 2.349]}, "sum_of_those_bonds'_orders": 0.56, "ligand's_intrinsic_charge_e": -0.65}], "angles_degrees": {"C–Zn–S": [135, 136], "S–Zn–S": [88]}, "distance_between_the_centres_Å": 3.007, "bond_order_between_the_centres": 0.0, "centre's_charge_e": {"intrinsic": 1.22, "Bader": 0.87}, "dipole_moment_D": 1.22, "highest_filled_level_eV": -6.84, "orbital_gap_eV": 5.83, "zero_point_energy_kJ_per_mol": 392.6, "entropy_at_298_K_J_per_mol_K": 542, "strongest_harmonic_infrared_bands_[cm⁻¹,km/mol]": [[256, 57], [558, 62], [703, 82], [3071, 48], [3130, 49]], "atoms_Å": "Zn 0.000 0.000 0.000; C -1.854 -0.083 0.578; H -2.520 0.022 -0.282; H -2.079 -1.034 1.063; H -2.085 0.723 1.277; C 1.099 3.179 0.442; S 1.507 1.715 -0.554; H 0.850 2.912 1.466; H 1.958 3.848 0.443; H 0.252 3.687 -0.015; Zn 2.898 0.327 0.732; C 4.236 0.594 2.117; H 4.164 -0.171 2.893; H 4.130 1.573 2.589; H 5.238 0.537 1.686; C 1.585 -2.777 1.113; S 1.778 -1.522 -0.187; H 2.527 -3.312 1.221; H 0.809 -3.476 0.809; H 1.314 -2.329 2.067"}}, {"species": "ZnMe(SMe)", "name": "(methanethiolato)(methyl)zinc", "formula": "C2H6SZn", "spin": "singlet", "starts_relaxed": {"by the learned potential": 24, "by DFT, until clearly higher": 1}, "in_PBE0-D3(BJ)": {"bonds_to_the_centre": [{"ligand": "Me", "count": 1, "distances_Å": {"Zn–C": 1.92}, "bond_order": 0.6, "relaxed_force_constant_N_per_m": 234, "ligand's_intrinsic_charge_e": -0.54}, {"ligand": "SMe", "count": 1, "distances_Å": {"Zn–S": 2.155}, "bond_order": 0.53, "relaxed_force_constant_N_per_m": 209, "ligand's_intrinsic_charge_e": -0.63}], "angles_degrees": {"C–Zn–S": [179]}, "centre's_charge_e": {"intrinsic": 1.17, "Bader": 0.83}, "dipole_moment_D": 1.77, "highest_filled_level_eV": -6.53, "orbital_gap_eV": 5.85, "zero_point_energy_kJ_per_mol": 195.1, "entropy_at_298_K_J_per_mol_K": 359, "strongest_harmonic_infrared_bands_[cm⁻¹,km/mol]": [[383, 18], [592, 37], [695, 47], [3064, 31], [3137, 15]], "atoms_Å": "Zn 0.000 0.000 0.000; C 1.380 1.275 -0.397; H 2.337 0.772 -0.547; H 1.138 1.828 -1.307; H 1.493 1.993 0.418; C -1.170 -1.933 2.120; S -1.558 -1.432 0.408; H -1.227 -1.092 2.809; H -0.191 -2.403 2.191; H -1.925 -2.664 2.406"}}], "notes_on_the_results": {"remarks": ["The dimer is bridged by 2 SMe."]}, "run_times": ["search over shapes, conformers and spins, with the learned potential OrbMol-v2, 2 runs (10 to 20 atoms): 41 to 233 s each on 4 vCPUs (AMD EPYC, Intel Xeon).", "PBE0-D3(BJ) relaxations and vibrations, in the DFT code (20 atoms): 572 s on 8 vCPUs (AMD EPYC).", "single points in four functionals, with PBE0's charges and bond orders, in the DFT code (20 atoms): 198 s on 8 vCPUs (AMD EPYC).", "PBE0-D3(BJ) relaxations and vibrations, in the DFT code (10 atoms): 113 s on 4 vCPUs (AMD EPYC).", "single points in four functionals, with PBE0's charges and bond orders, in the DFT code (10 atoms): 90 s on 4 vCPUs (AMD EPYC).", "CCSD(T) in a triple-zeta basis, and MP2 in a quadruple-zeta one, in the DFT code (20 atoms): 32 s on one H200.", "CCSD(T) in a triple-zeta basis, and MP2 in a quadruple-zeta one, in the DFT code (10 atoms): 74 s on 8 vCPUs (AMD EPYC)."]}